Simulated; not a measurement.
{"formula": "Li2PbO3", "space_group": "C2/c", "property": "Seebeck coefficient against doping and temperature", "of": {"carriers": "electrons"}, "method": {"name": "Boltzmann equation at a constant relaxation time, on r²SCAN's bands with spin–orbit coupling", "program": "The DFT code and BoltzTraP2 26.3.1", "known_error": "In our only tests with gaps over 1 eV in r²SCAN, on three oxides and TiCoSb, whose gaps reach 2.2 eV, it fell short of all 14 measured coefficients, typically by a third. Our checks add no k-points between the lines that a note describes, so a value can occasionally be off by several times what they show, above all where many bands cross near an edge, as in a supercell."}, "notes": ["Each mass is that of one parabolic band with as many electrons and the same conductivity or Seebeck coefficient.", "The values without an axis are for grains of all orientations side by side. In so low a symmetry the axes are the conductivity's principal ones, which are found anew at each doping and temperature.", "While one sign of carrier conducts, the coefficient depends on how the relaxation time changes with energy, and not on its length. The second set of values has scattering in proportion to the density of states, which in doped crystals missed measurements by more, nearly always falling short, and sometimes had the wrong sign.", "The highest power factor is sought among the dopings of 10¹⁷ to 10²¹ per cm³ that give the coefficient the carriers' own sign, and leave the Fermi level within 0.5 eV of the gap.", "Doping only moves the Fermi level in the static crystal's bands, which is crude at 10²¹ per cm³. Phonon drag and polarons are left out, and whether the crystal can be so doped or so heated isn't calculated.", "The remaining notes are on the crystal's structure and ground state.", "The gap in r²SCAN is typically 20 to 30% too narrow, by our tests."], "caution": "Some of these results are doubtful; see the notes after them.", "structure": {"cell": {"a": 5.478, "b": 9.491, "c": 10.162, "beta": 100.23}, "sites": [["Li", "4c", 0.25, 0.25, 0], ["Li", "4e", 0, 0.5849, 0.25], ["Li", "8f", 0.2286, 0.4245, 0.4988], ["Pb", "4e", 0, 0.2488, 0.25], ["Pb", "4e", 0, 0.9162, 0.25], ["O", "8f", 0.121, 0.0819, 0.1287], ["O", "8f", 0.1292, 0.4109, 0.1249], ["O", "8f", 0.131, 0.2463, 0.6285]], "relaxed_in": "r²SCAN", "starting_structure": "a calculated one from the Open Quantum Materials Database"}, "values": {"net_doping_per_cm3": [1e+18, 1e+19, 1e+20, 1e+21], "seebeck_coefficient_microvolt_per_K": {"300 K": [-378, -190, -58, null], "600 K": [-469, -275, -109, null], "900 K": [-524, -328, -150, null]}, "seebeck_coefficient_with_scattering_by_density_of_states_microvolt_per_K": {"300 K": [-331, -147, -32, null], "600 K": [-418, -225, -68, null], "900 K": [-469, -273, -99, null]}, "seebeck_coefficient_by_axis_microvolt_per_K": {"best conducting": {"300 K": [-378, -190, -58, null], "600 K": [-470, -275, -109, null], "900 K": [-525, -329, -151, null]}, "second": {"300 K": [-378, -190, -58, null], "600 K": [-470, -275, -110, null], "900 K": [-525, -329, -151, null]}, "third": {"300 K": [-377, -189, -57, null], "600 K": [-468, -274, -108, null], "900 K": [-523, -327, -148, null]}}, "conductivity_over_relaxation_time_1e18_per_ohm_m_s": {"300 K": [0.067, 0.66, 6.0, null], "600 K": [0.063, 0.63, 5.8, null], "900 K": [0.06, 0.59, 5.5, null]}, "conductivity_over_relaxation_time_by_axis_1e18_per_ohm_m_s": {"best conducting": {"300 K": [0.068, 0.67, 6.1, null], "600 K": [0.064, 0.64, 5.9, null], "900 K": [0.061, 0.6, 5.7, null]}, "second": {"300 K": [0.067, 0.66, 6.0, null], "600 K": [0.063, 0.62, 5.8, null], "900 K": [0.059, 0.59, 5.6, null]}, "third": {"300 K": [0.066, 0.65, 5.8, null], "600 K": [0.062, 0.62, 5.6, null], "900 K": [0.058, 0.58, 5.4, null]}}, "fermi_level_above_the_conduction_band_bottom_eV": {"300 K": [-0.05, 0.02, 0.18, null], "600 K": [-0.15, -0.02, 0.16, null], "900 K": [-0.28, -0.1, 0.14, null]}, "conductivity_mass_in_electron_masses": {"300 K": [0.42, 0.43, 0.47, null], "600 K": [0.45, 0.45, 0.49, null], "900 K": [0.47, 0.48, 0.51, null]}, "seebeck_mass_in_electron_masses": {"300 K": [0.41, 0.41, 0.42, null], "600 K": [0.41, 0.42, 0.43, null], "900 K": [0.42, 0.43, 0.44, null]}, "highest_power_factor_over_relaxation_time_1e10_W_per_m_K2_s": {"300 K": 2.6, "600 K": 7.0, "900 K": 12}, "doping_at_that_power_factor_per_cm3": {"300 K": 2e+19, "600 K": 6e+19, "900 K": 1e+20}, "seebeck_coefficient_at_that_power_factor_microvolt_per_K": {"300 K": -131, "600 K": -137, "900 K": -140}, "gap_of_these_bands_eV": 2.14}, "ground_state": {"method": "r²SCAN", "program": "dft", "energy_above_hull_meV_per_atom": 9, "magnetic_order": "none"}, "notes_on_the_results": {"notes": ["The bands have a gap of 2.14 eV, against a gap of 2.13 eV without spin–orbit coupling.", "Within 0.3 eV of their bottom, the conduction bands have minima at Γ (one valley).", "The sums count the calculated bands' states within 1.2 eV of the band edges, with BoltzTraP2's limit on the Fermi function's argument (fd._FD_XMAX) set to 60. For the second set, our script finds the mean squared velocity at each energy in bins of 0.005 meV, on up to eight randomly shifted k-meshes.", "BoltzTraP2 interpolated the bands from 817 k-points that symmetry leaves distinct, and misses further points near the edges by about 3 meV. The crystal's lattice planes lie up to 10.0 Å apart, so each k-point near a band edge was put on a line of 12 across the zone, at right angles to those planes. As a check, the sums were repeated with lines of half as many, and with a Fourier series that is smoother from one line to the next, each time with other random shifts. That changes the given tables of Seebeck coefficients and conductivities by 2% or less, with a coefficient's size taken as at least 86 μV/K and at most 500.", "A null Seebeck coefficient at one doping is where the Fermi level would lie over 0.5 eV beyond the gap, which wasn't calculated.", "The remaining notes are on the crystal's structure and ground state.", "The crystal lies 9 meV per atom above another structure of this formula, one from the Materials Project in space group C2/c too but with its atoms arranged differently."]}, "run_times": {"this_property": ["r²SCAN+SOC single point with band energies, 3 runs (24 atoms, 40 k-points): from 17 s (bands at 47 k-points) to 2.2 min (bands at 246 k-points) on 16 vCPUs, summing to 3.2 min.", "r²SCAN+SOC single point with band energies, 3 runs (24 atoms, 40 k-points): from 70 s (bands at 169 k-points) to 98 s (bands at 170 k-points) on 16 vCPUs (Intel Xeon), summing to 4.2 min.", "BoltzTraP2, band interpolation and Boltzmann transport, 3 runs (24 atoms, 20 bands): from 17 s to 21 s (both of those: 817 irreducible k-points) on 4 vCPUs (Intel Xeon), summing to 57 s.", "BoltzTraP2, band interpolation and search for valleys (24 atoms, 20 bands, 315 irreducible k-points): 3 s on 4 vCPUs (Intel Xeon).", "Together these used 2.0 vCPU-hours."]}}